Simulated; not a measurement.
{"formula": "PrCo2Al8", "space_group": "Pbam", "property": "Bader charges", "method": {"name": "r²SCAN, with Bader's analysis of the density", "program": "our DFT code", "known_error": "In our tests on ten compounds of lanthanides with 4f in the core, our DFT code's charge on the lanthanide was 0.03 to 0.08 e higher than VASP's, and no other element's differed by more."}, "notes": ["Sites are numbered by element in the order of the structure's list, and are given only where an element's atoms differ by 0.05 e or more.", "A Bader charge is not an oxidation state: in a salt it's usually smaller, and in an alloy it also counts how the atoms share the space.", "Our own script averages the atoms' charges, and gives any maximum of the density on a bond between two like atoms of a non-metal or metalloid to those atoms.", "Electrons between the atoms, as in an electride, count as an atom's unless the density has a maximum there.", "The remaining notes are on the crystal's structure and ground state.", "Pr is calculated as trivalent, with its 4f electrons held in the core, so their moment and levels are left out. Its PAW file is pslibrary's, regenerated with an added f projector that was set by agreement with VASP."], "structure": {"cell": {"a": 12.417, "b": 14.322, "c": 3.987}, "sites": [["Pr", "4g", 0.1592, 0.1817, 0], ["Co", "4g", 0.0346, 0.5944, 0], ["Co", "4g", 0.1515, 0.9036, 0], ["Al", "2a", 0, 0, 0], ["Al", "2d", 0, 0.5, 0.5], ["Al", "4g", 0.096, 0.7472, 0], ["Al", "4g", 0.1593, 0.4559, 0], ["Al", "4h", 0.0275, 0.8684, 0.5], ["Al", "4h", 0.0461, 0.3217, 0.5], ["Al", "4h", 0.1582, 0.6197, 0.5], ["Al", "4h", 0.169, 0.0074, 0.5], ["Al", "4h", 0.236, 0.8289, 0.5]], "relaxed_in": "r²SCAN", "starting_structure": "a calculated one from the Materials Project"}, "values": {"mean_charges_e": {"Pr": 1.21, "Co": -4.43, "Al": 0.96}, "charges_of_unlike_sites_e": {"Co1": -4.11, "Co2": -4.75, "Al1": 1.26, "Al2": 1.66, "Al3": 1.27, "Al4": 1.41, "Al5": 0.56, "Al6": 0.73, "Al7": 0.64, "Al8": 0.81, "Al9": 0.75}, "mean_basin_volumes_Å3": {"Pr": 21.0, "Co": 30.6, "Al": 11.9}}, "ground_state": {"method": "r²SCAN", "program": "our DFT code", "energy_above_hull_meV_per_atom": 0, "magnetic_order_without_4f_moments": "none"}, "run_times": {"this_property": ["Our DFT code, r²SCAN single point with Bader charges (44 atoms, 132 k-points): 1.8 min on 16 vCPUs (AMD EPYC)."]}}